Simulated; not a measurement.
{"formula": "MoNi4Pt3", "space_group": "I4/mmm", "property": "optical response and colour of a metal", "method": {"name": "r²SCAN", "program": "dft", "known_error": "In our tests on 21 metals, its reflectance near 633 nm missed the measured one by 4 percentage points in the median, but by 19 to 28 in copper, TiN and AuAl₂, and in an earlier test by 38 in VN."}, "notes": ["The spectrum is that of independent particles, without local fields or spin–orbit coupling. The free electrons' damping isn't calculated, but taken as 0.1 eV. The transitions between bands are smeared by 0.1 eV, and their lifetimes, which would smooth peaks and dips, are left out.", "A reflectance is a flat surface's at normal incidence, and the colour is that of its mirror reflection in daylight. They and ε are means over polarisations. The film is free-standing and has that mean ε, and the sunlight is AM1.5G. The sphere is far smaller than the wavelength, and a value for a range is a mean over photon energy.", "These are the figures of the magnetic order that is given, and can change much with that order. The plasma energy and colour can be far off if the moments are false.", "The lowest plasmon is taken as the first energy at which ε₁ rises through zero with an ε₂ under 2, or under 5 if that zero is sharp. The strongest peak of energy loss can lie far higher. Over 8 eV ε₁ often grazes zero, so the plasmon can be many eV wide, and another zero could have counted. Its energy hasn't been tested against measurement."], "caution": "The crystal's structure or ground state is in some doubt; see the notes after the results.", "values": {"unscreened_plasma_energy_of_free_electrons_eV": 4.16, "least_unscreened_plasma_energy_over_polarisations_eV": 3.5, "polarisation_of_plasmon_and_onset": "across c", "lowest_plasmon_eV": 22.81, "interband_onset_eV": null, "reflectance_percent": {"450 nm": 69, "550 nm": 70, "633 nm": 70, "650 nm": 71}, "permittivity_at_633_nm": {"ε1": -15, "ε2": 33}, "interband_ε2": {"0.5 eV": 132, "0.75 eV": 108, "1 eV": 78, "1.25 eV": 62, "1.5 eV": 47, "2 eV": 32, "3 eV": 16, "5 eV": 5.4}, "plasmonic_quality_−ε1/ε2_at_633_nm": 0.45, "colour_CIELAB": {"L*": 87, "a*": -1, "b*": 1, "C*": 1}, "sunlight_absorbed_by_an_opaque_piece_percent": 28, "daylight_through_a_10_nm_film_percent": 12, "width_of_hyperbolic_range_eV": 0.0, "absorption_of_a_small_sphere_in_water_um2_per_um3": {"400 to 700 nm": 9.6, "700 to 1350 nm": 2.5}, "mean_interband_ε2_from_800_to_2500_nm": 82}, "structure": {"cell": {"a": 3.815, "c": 14.198}, "sites": [["Mo", "2a", 0, 0, 0], ["Ni", "8g", 0, 0.5, 0.1217], ["Pt", "2b", 0, 0, 0.5], ["Pt", "4e", 0, 0, 0.2524]], "relaxed_in": "r²SCAN", "starting_structure": "a calculated one from the Alexandria database"}, "ground_state": {"method": "r²SCAN", "program": "dft", "energy_above_hull_meV_per_atom": 84, "magnetic_order": "antiferromagnetic", "kind_of_order_is_decided_in_this_method": false}, "notes_on_the_results": {"notes": ["The free electrons' plasma energy is 4.16 eV (4.4 across c and 3.5 along c). The plasmon is given for light polarised across c, where the crystal conducts best. That polarisation's ε₁ first rises through zero at 8.70 eV, but with an ε₂ of 3.1 that is too damped to count as a plasmon. With such a loss a zero counts only if its width is under a fifth of its energy, and this one's width is 5.26 eV. The lowest zero that is sharp, or has little loss, is the plasmon at 22.81 eV.", "For light polarised across c, the ε₂ of the transitions between bands is already over 1 at 0.3 eV, the lowest energy that is looked at, so no onset is given. A clear window, in which it stays under 1 just above the plasmon, is looked for only where the plasmon lies under 5 eV.", "The absorption of a small sphere of it in water has no strong, clear peak between 0.5 and 5 eV, but rises to 99 μm² per μm³ by 5 eV. The sphere's plasmon needs ε₁ near −3.5 and a small ε₂.", "From 0.42 eV to 0.97 eV, ε₁ is negative for one polarisation and positive for another. But to count as hyperbolic it has to be larger in size than ε₂ in both, and no such range is 0.05 eV wide. Within that stretch it comes nearest at 0.76 eV, where ε is −37 + 114i across c and 36 + 109i along c.", "The remaining notes are on the crystal's structure and ground state.", "The magnetic order is undecided, since the lowest states are too close to rank with confidence. DFT often gives a metal weak moments that the real one lacks, so this one's may not be real."]}, "run_times": {"this_property": ["r²SCAN single point with independent-particle optics (8 atoms, 972 k-points, 486-point k-mesh for the optics, 146 bands, k·p interpolation between the k-points, spin-polarised): 93 s on 16 vCPUs (AMD EPYC)."]}}